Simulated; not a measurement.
{"formula": "C14H19BF2O3", "space_group": "P-1", "property": "Bader charges", "method": {"name": "r²SCAN+rVV10, with Bader's analysis of the density", "program": "our DFT code", "known_error": "In our tests on over 100 crystals, our DFT code's and VASP's mean charges of an element differed by 0.01 e in the median, and by about 0.3 e at most, in perchlorates, where our DFT code's match a calculation with all the electrons."}, "notes": ["Sites are numbered by element in the order of the structure's list, and are given only where an element's atoms differ by 0.05 e or more.", "A Bader charge is not an oxidation state: in a salt it's usually smaller, and in an alloy it also counts how the atoms share the space.", "Our own script averages the atoms' charges, and gives any maximum of the density on a bond between two like atoms of a non-metal or metalloid to those atoms.", "The remaining notes are on the crystal's structure and ground state.", "In a crystal of molecules, the gap in r²SCAN+rVV10 was typically 35 to 45% narrower than by G₀W₀ in our tests."], "values": {"mean_charges_e": {"C": 0.2, "H": 0.02, "B": 2.48, "O": -1.29, "F": -0.86}, "charges_of_unlike_sites_e": {"C1": 0.06, "C2": 0.01, "C3": 0.07, "C4": 0.65, "C5": 1.41, "C6": 0.01, "C7": 0.05, "C8": 0.04, "C9": 0.0, "C10": 0.4, "C11": 0.0, "C12": 0.01, "C13": 0.01, "C14": 0.05, "H1": 0.02, "H2": -0.01, "H3": -0.01, "H4": 0.01, "H5": -0.01, "H6": 0.0, "H7": 0.03, "H8": 0.09, "H9": -0.01, "H10": 0.06, "H11": 0.02, "H12": 0.01, "H13": -0.01, "H14": 0.01, "H15": 0.07, "H16": 0.06, "H17": -0.01, "H18": 0.01, "H19": -0.01, "O1": -1.35, "O2": -1.16, "O3": -1.35}, "mean_basin_volumes_Å3": {"C": 7.8, "H": 6.7, "B": 1.1, "O": 14.2, "F": 15.6}}, "structure": {"cell": {"a": 7.007, "b": 7.671, "c": 11.767, "alpha": 90.1, "beta": 84.04, "gamma": 84.01}, "sites": [["C", "2i", 0.0233, 0.3632, 0.2203], ["C", "2i", 0.0264, 0.7575, 0.5797], ["C", "2i", 0.0439, 0.5948, 0.6555], ["C", "2i", 0.0565, 0.7575, 0.8425], ["C", "2i", 0.1504, 0.4671, 0.1576], ["C", "2i", 0.1876, 0.9692, 0.699], ["C", "2i", 0.1895, 0.875, 0.5843], ["C", "2i", 0.23, 0.8449, 0.798], ["C", "2i", 0.2491, 0.4991, 0.6386], ["C", "2i", 0.3198, 0.7209, 0.1387], ["C", "2i", 0.3815, 0.8494, 0.2201], ["C", "2i", 0.3842, 0.7653, 0.5567], ["C", "2i", 0.4046, 0.7082, 0.7643], ["C", "2i", 0.4062, 0.6223, 0.6463], ["H", "2i", 0.0544, 0.4943, 0.3723], ["H", "2i", 0.0275, 0.7137, 0.4908], ["H", "2i", 0.1141, 0.1677, 0.3968], ["H", "2i", 0.0515, 0.0512, 0.7213], ["H", "2i", 0.173, 0.9754, 0.5191], ["H", "2i", 0.2575, 0.9281, 0.265], ["H", "2i", 0.2611, 0.3944, 0.7011], ["H", "2i", 0.2308, 0.7838, 0.0766], ["H", "2i", 0.2709, 0.4374, 0.5534], ["H", "2i", 0.2629, 0.9233, 0.8697], ["H", "2i", 0.2997, 0.0586, 0.6908], ["H", "2i", 0.4124, 0.6087, 0.8308], ["H", "2i", 0.3923, 0.7058, 0.4715], ["H", "2i", 0.4657, 0.7817, 0.2827], ["H", "2i", 0.4703, 0.9365, 0.1709], ["H", "2i", 0.4423, 0.6413, 0.0936], ["H", "2i", 0.4531, 0.455, 0.372], ["H", "2i", 0.4654, 0.2239, 0.2357], ["H", "2i", 0.5018, 0.8495, 0.5558], ["B", "2i", 0.1898, 0.2622, 0.0005], ["O", "2i", -0.0073, 0.7977, 0.9487], ["O", "2i", 0.2019, 0.6047, 0.2073], ["O", "2i", 0.2131, 0.4375, 0.0516], ["F", "2i", 0.1826, 0.283, 0.885], ["F", "2i", 0.3432, 0.145, 0.0246]], "relaxed_in": "r²SCAN+rVV10", "starting_structure": "a measured one from the Crystallography Open Database"}, "ground_state": {"method": "r²SCAN+rVV10", "program": "our DFT code", "energy_above_hull_meV_per_atom": 107, "magnetic_order": "none"}, "notes_on_the_results": {"notes": ["The remaining notes are on the crystal's structure and ground state.", "Its volume ends 8% smaller than in the measured structure from which it began. The calculation leaves out thermal and zero-point expansion."]}, "run_times": {"this_property": ["Our DFT code, r²SCAN+rVV10 single point with Bader charges (78 atoms, 72 k-points): 64 s on 16 vCPUs (AMD EPYC)."]}}